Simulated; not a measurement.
{"formula": "YNiSi3", "space_group": "Cmmm", "property": "sound speeds, the Debye temperature, and rough estimates of the thermal conductivity", "method": {"name": "Christoffel's equation for sound, starting from the crystal as relaxed in BEEF-vdW", "program": "VASP 6.6.1", "run_in": "BEEF-vdW", "by_quantity": ["Debye temperature, longitudinal speed of sound, transverse speed of sound: BEEF-vdW, from the elastic constants"], "in_general": "The elastic constants, from strained cells in the ground state's own method, give the speeds and the Debye temperature. Cahill's model gives the conductivity of a glass, and Slack's formula a rough one for the crystal, with no scattering calculated and the anharmonicity guessed from Poisson's ratio. In our test on 51 measured crystals, with r²SCAN's elastic constants, Slack's was typically off by a factor of 2.6, either way. The ground state's own program gives the stresses. Our own scripts fit the elastic constants to them, and apply the published formulas."}, "caution": "Some of these results are doubtful; see the notes after them.", "values": {"longitudinal_sound_speed_of_a_polycrystal_in_km/s": 7.07, "shear_sound_speed_of_a_polycrystal_in_km/s": 4.27, "Debye_mean_of_the_sound_speeds_in_km/s": 4.71, "highest_sound_speed_in_any_direction_in_km/s": 7.96, "lowest_sound_speed_in_any_direction_in_km/s": 4.05, "acoustic_impedance_of_a_polycrystal_in_MRayl": 33.2, "Debye_temperature_from_the_elastic_constants_in_K": 552, "least_lattice_thermal_conductivity_at_300_K_by_Cahill's_model_in_W/(m_K)": 1.11, "lattice_thermal_conductivity_at_300_K_by_Slack's_formula_in_W/(m_K)": null}, "structure": {"cell": {"a": 3.937, "b": 21.056, "c": 3.955}, "sites": [["Y", "4i", 0, 0.1689, 0], ["Ni", "4j", 0, 0.3898, 0.5], ["Si", "4i", 0, 0.4442, 0], ["Si", "4j", 0, 0.0558, 0.5], ["Si", "4j", 0, 0.2818, 0.5]], "relaxed_in": "BEEF-vdW", "starting_structure": "a calculated one from the Materials Project"}, "notes_on_the_results": {"notes": ["Sound, from the elastic constants by VASP's BEEF-vdW: in a polycrystal 7.07 km/s lengthwise and 4.27 in shear, from a bulk modulus of 120 GPa, a shear modulus of 85.7 GPa and a density of 4.70 g/cm³. Its acoustic impedance is 33.2 MRayl.", "The three waves' speeds in km/s are 6.95, 4.42 and 4.05 along a; 7.96, 4.42 and 4.18 along b; 6.58, 4.18 and 4.05 along c. Over all directions they range from 4.05 to 7.96.", "Debye temperature: 552 K, from a mean speed of 4.71 km/s, which is over the single crystal's directions and weights the slowest waves most.", "Cahill's model gives 1.11 W/(m K) at 300 K for the conductivity that its lattice would have as a glass, which is roughly the least that it could have.", "In BEEF-vdW it is a metal, whose electrons carry and scatter heat, so Slack's estimate is left out.", "A strain moves atoms by up to 0.10 Å, so a constant may depend on the strain's size."]}, "run_times": {"this_calculation": ["The learned potential PET-OMat, finite-difference Hessian to precondition DFT's relaxation, 7 runs (10 atoms): 9 to 13 s each on 4 vCPUs (Intel Xeon), summing to 79 s.", "VASP, BEEF-vdW relaxation in a fixed cell for the elastic constants, 7 runs (10 atoms, 15×15×15 k-mesh): from 71 min to 3.3 h (both of those: 6 steps) on 16 vCPUs, summing to 15 h.", "VASP, BEEF-vdW single point for the elastic constants (10 atoms, 15×15×15 k-mesh): 31 min on 16 vCPUs (AMD EPYC).", "Together these used 248 vCPU-hours."]}}